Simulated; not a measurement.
{"formula": "La2Ir4Ga3Sb", "space_group": "P-4m2", "property": "optical response and colour of a metal", "method": {"name": "r²SCAN", "program": "dft", "known_error": "In our tests on 21 metals, its reflectance near 633 nm missed the measured one by 4 percentage points in the median, but by 19 to 28 in copper, TiN and AuAl₂, and in an earlier test by 38 in VN."}, "notes": ["The spectrum is that of independent particles, without local fields or spin–orbit coupling. The free electrons' damping isn't calculated, but taken as 0.1 eV. The transitions between bands are smeared by 0.1 eV, and their lifetimes, which would smooth peaks and dips, are left out.", "A reflectance is a flat surface's at normal incidence, and the colour is that of its mirror reflection in daylight. They and ε are means over polarisations. The film is free-standing and has that mean ε, and the sunlight is AM1.5G. The sphere is far smaller than the wavelength, and a value for a range is a mean over photon energy.", "r²SCAN misplaces the f levels of La, so the transitions from or to them are unreliable.", "The lowest plasmon is taken as the first energy at which ε₁ rises through zero with an ε₂ under 2, or under 5 if that zero is sharp. The strongest peak of energy loss can lie far higher. Over 8 eV ε₁ often grazes zero, so the plasmon can be many eV wide, and another zero could have counted. Its energy hasn't been tested against measurement."], "structure": {"cell": {"a": 4.407, "c": 10.12}, "sites": [["La", "2g", 0, 0.5, 0.2352], ["Ir", "1a", 0, 0, 0], ["Ir", "1b", 0.5, 0.5, 0], ["Ir", "2g", 0, 0.5, 0.6338], ["Ga", "1c", 0.5, 0.5, 0.5], ["Ga", "2g", 0, 0.5, 0.8786], ["Sb", "1d", 0, 0, 0.5]], "relaxed_in": "r²SCAN", "starting_structure": "a calculated one from the Alexandria database"}, "values": {"unscreened_plasma_energy_of_free_electrons_eV": 3.48, "least_unscreened_plasma_energy_over_polarisations_eV": 1.95, "polarisation_of_plasmon_and_onset": "across c", "lowest_plasmon_eV": 14.45, "interband_onset_eV": null, "reflectance_percent": {"450 nm": 50, "550 nm": 50, "633 nm": 55, "650 nm": 57}, "permittivity_at_633_nm": {"ε1": -2.4, "ε2": 18}, "interband_ε2": {"0.5 eV": 41, "0.75 eV": 31, "1 eV": 45, "1.25 eV": 32, "1.5 eV": 28, "2 eV": 17, "3 eV": 14, "5 eV": 7.6}, "plasmonic_quality_−ε1/ε2_at_633_nm": 0.14, "colour_CIELAB": {"L*": 77, "a*": 2, "b*": 1, "C*": 3}, "sunlight_absorbed_by_an_opaque_piece_percent": 43, "daylight_through_a_10_nm_film_percent": 26, "width_of_hyperbolic_range_eV": 0.08, "absorption_of_a_small_sphere_in_water_um2_per_um3": {"400 to 700 nm": 16, "700 to 1350 nm": 4.6}, "mean_interband_ε2_from_800_to_2500_nm": 35}, "ground_state": {"method": "r²SCAN", "program": "dft", "energy_above_hull_meV_per_atom": 44, "magnetic_order": "none"}, "notes_on_the_results": {"notes": ["The free electrons' plasma energy is 3.48 eV (4.0 across c and 2.0 along c). The plasmon is given for light polarised across c, where the crystal conducts best. That polarisation's ε₁ first rises through zero at 0.80 eV, but with an ε₂ of 27 that is too damped to count as a plasmon. The lowest zero that is sharp, or has little loss, is the plasmon at 14.45 eV.", "Up to 8 eV, the mean ε₂ of the transitions between bands has a local peak of 45 at 1.0 eV. For light polarised across c, the ε₂ of the transitions between bands is already over 1 at 0.3 eV, the lowest energy that is looked at, so no onset is given. A clear window, in which it stays under 1 just above the plasmon, is looked for only where the plasmon lies under 5 eV.", "The absorption of a small sphere of it in water has no strong, clear peak between 0.5 and 5 eV, but rises to 59 μm² per μm³ by 5 eV. The sphere's plasmon needs ε₁ near −3.5 and a small ε₂.", "From 0.32 eV to 0.40 eV the crystal is hyperbolic: ε₁ is negative for one polarisation and positive for another, and in both larger in size than ε₂. The loss matters least at 0.37 eV, where ε is −75 + 60i across c and 48 + 41i along c. Its lower end is set by the positive ε₁, and just beyond it ε is 36 + 38i along c. Its upper end is set by the negative ε₁, and just beyond it ε is −54 + 55i across c."]}, "run_times": {"this_property": ["r²SCAN single point with independent-particle optics (10 atoms, 294 k-points, 147-point k-mesh for the optics, 177 bands, k·p interpolation between the k-points): 99 s on 4 vCPUs (AMD EPYC)."]}}